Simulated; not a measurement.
{"formula": "MnF2", "space_group": "P4_2/mnm", "property": "the optical frequencies, with the atoms that move in each", "method": {"name": "lattice dynamics at Γ, starting from the crystal as relaxed in r²SCANh", "program": "our DFT code", "run_in": "r²SCANh", "as_run": ["Our DFT code calculated the vibrations at Γ from displacements in r²SCANh, for the relaxed crystal, in its magnetic order."], "in_general": "The harmonic frequencies at the zone centre of the primitive cell are calculated in the ground state's own method and magnetic order, for a metal or an insulator. They leave out the longitudinal shift, anharmonicity and the rest of the zone, so they can't show that a crystal is stable. Against 15 or more crystals' measurements, r²SCAN's and HSE06's highest frequency was typically 2 or 3% off, more if soft. Our DFT code gives the force constants, or VASP the forces on displaced atoms, from which our own scripts take them. The scripts impose the crystal's symmetry and the acoustic sum rule, and find the modes."}, "values": {"lowest_optical_vibration_at_Γ_in_cm⁻¹": 52, "highest_vibration_at_Γ_without_the_longitudinal_shift_in_cm⁻¹": 484}, "structure": {"cell": {"a": 4.862, "c": 3.293}, "sites": [["Mn", "2a", 0, 0, 0], ["F", "4f", 0.3042, 0.3042, 0]], "relaxed_in": "r²SCANh", "starting_structure": "a measured one from the Crystallography Open Database"}, "notes_on_the_results": {"notes": ["Our DFT code calculated the vibrations at Γ from displacements in r²SCANh, for the relaxed crystal, in its magnetic order.", "Optical vibrations at Γ in cm⁻¹, each with the element that has the largest share of its kinetic energy: 52 (100% F), 119 (76% Mn), 154 (×2, 74% F), 223 (100% F), 239 (×2, 100% F), 259 (×2, 97% Mn), 287 (59% F), 327 (76% F), 336 (100% F), 367 (×2, 82% F), 484 (100% F). In a polar crystal these are the transverse frequencies.", "Each element's frequency in cm⁻¹, if one of its atoms moved in every primitive cell, all in step, with the other atoms held, as a root mean square over sites and directions: Mn 209 and F 275. That leaves out the forces between an atom and its own copies, the nearest 3.3 Å away, so an atom that moved alone could be far faster. The root mean square of all the frequencies at Γ, with the three acoustic ones as zero, is 255 cm⁻¹."]}, "run_times": {"this_calculation": ["Our DFT code, r²SCANh finite-difference Γ-point phonons with their ground state (6 atoms, 175 k-points, spin-polarised): 5.6 min on 32 vCPUs (Intel Xeon)."]}}